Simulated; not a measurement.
{"formula": "CaCu(SeO3)2", "space_group": "C2/c", "property": "lattice thermal conductivity", "of": {"temperature_K": 300}, "method": {"name": "the phonons' Boltzmann equation with three-phonon, four-phonon and isotope scattering but none by spins, and wave-like tunnelling between branches, on forces from r²SCAN", "program": "The DFT code, phono3py 4.13 and FourPhonon 1.3, with our own scripts for the force constants", "known_error": "In our test of r²SCAN near 300 K on 44 crystals that are bonded in three dimensions, it lay typically 13% above single crystals' measured values and 50% above polycrystals', and one in ten was off by a factor of 2. None of those was a metal or a magnet, or held hydrogen."}, "notes": ["The crystal is taken as perfectly ordered, and any mixing of its elements on one kind of site, as in a solid solution, would usually lower the conductivity, and greatly if their masses differ widely.", "The conductivity is a mean over directions, for the perfect lattice as it is at 0 K, whether or not that survives to this temperature.", "The force constants were fitted to the forces in 36 randomly displaced supercells, with Born charges found by perturbation theory with PBEsol+U, on the crystal as relaxed in that, with a U of 7 eV on Cu.", "The strongest bonds set the cubic forces' share, which says little of a loosely held atom.", "The carriers' medians are weighted by the heat that each mode carries, and that of the free path needn't be the product of the other two. These medians follow whichever modes still carry the heat, so more scattering can raise them.", "Branches are counted from the lowest at each wavevector.", "The phonons' mesh has 378 wavevectors, and a listed mode's share of the heat is that of all its equivalent wavevectors together. The modes nearest Γ also stand for the longer waves that the mesh misses, so their shares, and those of the lowest frequencies, depend on the mesh.", "Tunnelling between branches is in the conductivity, and is left out of the shares of the heat and of the medians.", "An element's sites are numbered in the order in which the structure lists them.", "The heat capacity and the diffusivity too are the vibrations' alone.", "Wavevectors q are in the reciprocal axes of the conventional cell.", "The remaining notes are on the crystal's structure and ground state.", "r²SCAN binds monovalent Cu in oxides too weakly against divalent Cu and the metal, by about 0.1 eV for each Cu atom in our test against measurement. So it makes Cu₂O unstable against CuO and Cu, though the real one is stable.", "r²SCAN can choose the wrong magnetic order, or give one to a crystal that really has none."], "caution": "The crystal's structure or ground state is in some doubt; see the notes after the results.", "structure": {"cell": {"a": 7.808, "b": 5.124, "c": 14.175, "beta": 89.73}, "sites": [["Ca", "4e", 0, 0.0669, 0.25], ["Cu", "4a", 0, 0, 0], ["Se", "8f", 0.148, 0.4989, 0.0974], ["O", "8f", 0.0483, 0.2039, 0.6114], ["O", "8f", 0.0272, 0.2926, 0.4135], ["O", "8f", 0.2041, 0.428, 0.2076]], "relaxed_in": "r²SCAN", "starting_structure": "a calculated one from the Open Quantum Materials Database"}, "values": {"conductivity_W_per_m_K": 3.4, "conductivity_by_axis_W_per_m_K": {"a": 2.5, "b": 4.4, "c": 3.2}, "principal_conductivities_W_per_m_K": [2.2, 3.5, 4.4], "isotopically_pure_conductivity_W_per_m_K": 3.4, "conductivity_in_100_nm_grains_W_per_m_K": 2.7, "conductivity_by_axis_within_one_100_nm_grain_W_per_m_K": {"a": 1.9, "b": 3.7, "c": 2.5}, "frequency_below_which_heat_is_carried_in_100_nm_grains_cm-1": {"50%": 68, "90%": 205}, "percent_of_heat_by_the_lowest_three_branches_in_100_nm_grains": 43, "lattice_thermal_diffusivity_mm2_per_s": 1.5, "isochoric_heat_capacity_MJ_per_m3_K": 2.25, "heat_carriers": {"median_free_path_nm": 14, "median_speed_km_per_s": 2.3, "median_lifetime_ps": 5.8, "percent_of_heat_capacity_that_carries_half_the_heat": 1.6}, "frequency_below_which_heat_is_carried_cm-1": {"50%": 59, "90%": 173}, "percent_of_heat_by_frequency_cm-1": {"0 to 50": 41, "50 to 100": 37, "100 to 150": 10, "150 to 200": 4, "200 to 250": 2, "250 to 300": 1, "over 300": 4}, "percent_of_heat_by_branch": {"1": 18, "2": 20, "3": 12, "4": 11, "5": 10, "6": 5, "7 to 60": 24}, "modes_that_carry_the_most_heat": [{"branch": 2, "at": "q = (1/7, 0, 0)", "equivalent_wavevectors": 2, "frequency_cm-1": 15, "speed_km_per_s": 2.6, "lifetime_ps": 85, "percent_of_heat": 2.1}, {"branch": 3, "at": "q = (1/7, 1/9, 0)", "equivalent_wavevectors": 4, "frequency_cm-1": 45, "speed_km_per_s": 5.1, "lifetime_ps": 10, "percent_of_heat": 2.1}, {"branch": 2, "at": "q = (0, 1/9, 0)", "equivalent_wavevectors": 2, "frequency_cm-1": 26, "speed_km_per_s": 3.5, "lifetime_ps": 35, "percent_of_heat": 2.1}, {"branch": 4, "at": "q = (0, 0, 1/3)", "equivalent_wavevectors": 2, "frequency_cm-1": 40, "speed_km_per_s": 5.0, "lifetime_ps": 14, "percent_of_heat": 2.0}, {"branch": 3, "at": "q = (0, 1/9, 0)", "equivalent_wavevectors": 2, "frequency_cm-1": 39, "speed_km_per_s": 5.1, "lifetime_ps": 16, "percent_of_heat": 2.0}, {"branch": 5, "at": "q = (0, 1/9, 1/3)", "equivalent_wavevectors": 4, "frequency_cm-1": 59, "speed_km_per_s": 5.2, "lifetime_ps": 7.7, "percent_of_heat": 1.8}, {"branch": 1, "at": "q = (1/7, 0, 0)", "equivalent_wavevectors": 2, "frequency_cm-1": 13, "speed_km_per_s": 2.6, "lifetime_ps": 71, "percent_of_heat": 1.8}, {"branch": 2, "at": "q = (1/7, 1/9, 0)", "equivalent_wavevectors": 4, "frequency_cm-1": 28, "speed_km_per_s": 3.4, "lifetime_ps": 20, "percent_of_heat": 1.8}], "heat_capacity_weighted_anharmonic_linewidth_percent_of_frequency": 2.4, "cubic_forces_at_classical_thermal_displacements_percent_of_harmonic": 16, "four_phonon_percent_of_heat_carrying_phonons_scattering": 8, "tunnelling_percent_of_conductivity": 10}, "ground_state": {"method": "r²SCAN", "program": "dft", "energy_above_hull_meV_per_atom": 4, "magnetic_order": "antiferromagnetic"}, "notes_on_the_results": {"notes": ["The direction of the lowest principal value lies 29° from a.", "The forces are those of the antiferromagnetic state that was calculated, at 0 K. Its spins then have less symmetry than the crystal, so the fit averages the force constants over their domains, and misses the harmonic forces by 0.5%. Heat that the spins carry is left out, and so is their scattering of phonons. That scattering would lower the lattice's part, above all where the spins are disordered. In our test at 300 K, MnF₂, MnO and MnTe, and NiO and Fe₂O₃ with a U, came out at 0.7 to 1.4 times their measured conductivities, but Cr₂O₃ at 3.4 times.", "The conductivity would be 9% higher without four-phonon scattering, and unchanged in the relaxation-time approximation.", "Our own correction for the longest sound waves, which phono3py's mesh samples poorly, gives 11% of the conductivity.", "The grains' walls are taken to scatter every phonon. The conductivity in grains includes 0.34 W/(m K) of tunnelling, which was calculated again with the walls' scattering added to the modes' widths. The values by axis within one grain include tunnelling.", "Tunnelling isn't calculated again for the mean values without four-phonon scattering and with one isotope of each element, but is held at 0.34 W/(m K).", "By the fitted force constants, the lowest optical mode at Γ is 51 cm⁻¹, moving the atoms mostly along a, with 45% of its kinetic energy on Se, 36% on O (17% on O3 and 13% on O1) and 19% on Ca; and the lowest mode of the waves that double the cell, at q = (0, 0, 1/2), is 28 cm⁻¹, moving the atoms mostly along a, with 44% of its kinetic energy on Se, 28% on O, 16% on Cu and 12% on Ca. Under 40 cm⁻¹ the fit can be off by tens of cm⁻¹, and can hide a weak instability. A mode can be low because its atoms are heavy, so these shares needn't show which atom is held most loosely.", "A separate calculation of its harmonic spectrum, by frozen waves, found no imaginary mode at its own wavevectors.", "The remaining notes are on the crystal's structure and ground state.", "Without a U, the gap in r²SCAN of a compound with moments on an open d shell can be several times too narrow."]}, "run_times": {"this_property": ["Drawing of randomly displaced supercells: 4 s on 4 vCPUs (AMD EPYC).", "r²SCAN single point, 40 runs (spin-polarised): from 35 s (160 atoms, 2 k-points) to 3.8 min (200 atoms, 2×2×2 k-mesh) on 16 vCPUs (AMD EPYC), summing to 52 min.", "PBEsol+U single point, 3 runs (40 atoms, spin-polarised): from 12 s (16 k-points) to 32 s (80 k-points) on 16 vCPUs (AMD EPYC), summing to 61 s.", "PBEsol+U search for the lowest filling of the orbitals (40 atoms, 6 k-points, spin-polarised, light settings): 28 s on 4 vCPUs (AMD EPYC).", "PBEsol+U relaxation (40 atoms, 16 k-points, spin-polarised, 6 steps): 18 s on 16 vCPUs (AMD EPYC).", "PBEsol+U single point with band energies, 3 runs (40 atoms, 80 k-points, spin-polarised): from 62 s (bands at 23 k-points) to 1.8 min (bands at 78 k-points) on 16 vCPUs (AMD EPYC), summing to 3.9 min.", "PBEsol+U DFPT permittivity and Born charges with their ground state (40 atoms, 30 k-points, further k-points of its own for the field's response, spin-polarised): 3.9 min on 16 vCPUs (AMD EPYC).", "phono3py and FourPhonon, phonon Boltzmann transport with three-phonon scattering and randomly sampled four-phonon processes, after a fit of force constants to given forces (20 atoms, 378 three-phonon q-points): 13 min on 16 vCPUs (AMD EPYC).", "Together these used 20 vCPU-hours."]}}